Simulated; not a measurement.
{"formula": "Na2CrO4", "space_group": "Cmcm", "property": "elastic stiffness", "method": {"name": "r²SCAN, from the stresses under strains of about 1% with the atoms relaxed, at 0 K", "program": "dft", "known_error": "In our tests of r²SCAN on semiconductors and insulators without moments, the bulk modulus was typically 6% from the measured one (167 crystals), and the shear modulus 4%, mostly too high (57)."}, "notes": ["The constants are the independent ones, in Voigt's notation, with x along a and y in the plane of a and b.", "The first three moduli are a polycrystal's, as Hill's means of Reuss's and Voigt's bounds, and they give the sound speeds and the Debye temperature. The hydrostatic bulk modulus is a single crystal's, in the limit of zero pressure. The minimum conductivity is Cahill's estimate of what vibrations alone would carry in the same solid fully disordered, at high temperature, and isn't the crystal's.", "An elastically stable crystal can still have unstable vibrations.", "The remaining notes are on the crystal's structure and ground state.", "In a chromate or an alkali metal's vanadate, the gap in r²SCAN can be too wide, as four were by 15 to 23% in our tests."], "values": {"bulk_modulus_GPa": 44.9, "shear_modulus_GPa": 22.1, "young_modulus_GPa": 57.0, "poisson_ratio": 0.29, "elastically_stable": true, "elastic_constants_GPa": {"C11": 77.5, "C12": 12.5, "C13": 28.4, "C22": 82.7, "C23": 34.6, "C33": 103, "C44": 21.4, "C55": 25.6, "C66": 10.6}, "density_g_per_cm3": 2.84, "hydrostatic_bulk_modulus_GPa": 43.7, "bulk_modulus_bounds_GPa": [43.7, 46.0], "shear_modulus_bounds_GPa": [20.2, 24.0], "universal_anisotropy_index": 0.99, "bulk_over_shear_modulus": 2.03, "young_moduli_along_x_y_z_GPa": [69.6, 71.0, 81.6], "linear_compressibilities_along_x_y_z_per_TPa": [10.0, 8.93, 3.94], "longitudinal_sound_speed_km_per_s": 5.12, "transverse_sound_speed_km_per_s": 2.79, "mean_sound_speed_km_per_s": 3.11, "debye_temperature_K": 389, "minimum_lattice_thermal_conductivity_W_per_m_K": 1.0}, "measured": ["Measured: density 2.7 g/cm³.", "Measured: density 2.723 g/cm³ (given as specific gravity).", "Measured: density 2.72 g/cm³."], "structure": {"cell": {"a": 5.839, "b": 9.152, "c": 7.085}, "sites": [["Na", "4a", 0, 0, 0], ["Na", "4c", 0, 0.3139, 0.25], ["Cr", "4c", 0, 0.6458, 0.25], ["O", "8f", 0, 0.2506, 0.5629], ["O", "8g", 0.2297, 0.5405, 0.25]], "relaxed_in": "r²SCAN", "starting_structure": "a measured one from the Crystallography Open Database"}, "ground_state": {"method": "r²SCAN", "program": "dft", "energy_above_hull_meV_per_atom": 0, "magnetic_order": "none"}, "run_times": {"this_property": ["r²SCAN relaxation in a fixed cell for the elastic constants, 7 runs (14 atoms, 96 k-points): from 7 s (2 steps) to 16 s (6 steps) on 16 vCPUs (AMD EPYC), summing to 77 s."]}}